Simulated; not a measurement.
{"formula": "V3Fe5", "space_group": "Im-3m", "property": "magnetic ground state among collinear orders", "method": {"name": "r²SCAN", "program": "dft", "known_error": "On metals of V to Ni other than oxides and halides in our tests, it told rightly whether a magnet has a net moment or is an antiferromagnet in 82 of 96, made strong magnets' net moments 14% too large on average, and gave moments to 13 of 22 that have no magnetic order. Its competing phases and elements may have used any of our builds. Put on one zero, their energies agreed within 0.13 meV per atom in nine of ten, but about one magnetic run in fifty ended in another state."}, "notes": ["The moments are spins alone, and a site's is that within a sphere whose radius is about 0.4 of its atom's shortest bond.", "A label such as Fe1 counts that element's sites, in the structure's order.", "The polarisation is averaged over about 0.1 eV.", "Moments that are too large can reverse the polarisation's sign, as they do in iron.", "r²SCAN puts the magnetic metals Cr, Fe and Co too low in energy beside many of their compounds, so one that has been made can seem unstable, most of all where that element is among its competing phases.", "In our tests r²SCAN made most magnetic metals' net moments too large, a few by over half. A weak moment can be several times too large, and even a large one may not be real."], "caution": "Some of these results are doubtful; see the notes after them.", "structure": {"cell": {"a": 5.799}, "sites": [["V", "6b", 0, 0.5, 0.5], ["Fe", "2a", 0, 0, 0], ["Fe", "8c", 0.25, 0.25, 0.25]], "relaxed_in": "r²SCAN", "starting_structure": "a calculated one from the Alexandria database"}, "values": {"magnetic_order": "ferrimagnetic", "kind_of_order_is_decided_in_this_method": true, "net_moment_μB_per_formula_unit": 6.59, "magnetisation_T": 0.79, "site_moments_μB": {"V": -1.34, "Fe1": 2.66, "Fe2": 2.34}, "spin_polarisation_at_fermi_level_percent": 43, "list_of_orders": [{"order": "the ground state's order (spins opposed in all of the Fe2–V pairs at 2.51 Å, none of the Fe1–Fe2 pairs at 2.51 Å and all of the Fe1–V pairs at 2.90 Å)", "energy_meV_per_magnetic_atom": 0}, {"order": "spins opposed in half of the Fe2–V pairs at 2.51 Å, half of the Fe1–Fe2 pairs at 2.51 Å and none of the Fe1–V pairs at 2.90 Å (0.3 μB on only 2/3 of the V)", "energy_meV_per_magnetic_atom": 146}, {"order": "spins opposed in all of the Fe2–V pairs at 2.51 Å, all of the Fe1–Fe2 pairs at 2.51 Å and none of the Fe1–V pairs at 2.90 Å", "energy_meV_per_magnetic_atom": 167}]}, "ground_state": {"method": "r²SCAN", "program": "dft", "energy_above_hull_meV_per_atom": 61}, "notes_on_the_results": {"notes": ["By their coarse meshes of k-points, the list's energies can be several meV off.", "Another structure of this formula, one from Alexandria in space group Cmmm, lies 14 meV per atom below the crystal.", "Spins are opposed in all of the Fe2–V pairs at 2.51 Å and in all of the Fe1–V pairs at 2.90 Å.", "This is the lowest state found from 31 collinear starts. The list's distances and energies, per V or Fe atom, are from rougher runs with fewer k-points, on the structure relaxed from parallel spins. Some spins of a parallel start turned over by themselves, so there is no relaxed parallel state to compare with. The list leaves out further states, from +194 up."]}}